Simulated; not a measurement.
{"formula": "FrAuPuSe3", "space_group": "Cmcm", "property": "magnetic ground state among collinear orders", "method": {"name": "r²SCAN+rVV10", "program": "dft", "known_error": "On compounds of Ce, Yb and the actinides in our tests, it told rightly whether a magnet has a net moment or is an antiferromagnet in 29 of 41, and gave moments to 30 of 43 that have no magnetic order."}, "notes": ["The moments are spins alone, and a site's is that within a sphere whose radius is about 0.4 of its atom's shortest bond.", "A label such as Se1 counts that element's sites, in the structure's order.", "The values with spin–orbit coupling rest on a further run, with no atom moved and the spins started along c. All the others leave it out. A small change in an actinide's spin doesn't show that the coupling matters little.", "Nearly all the compounds of Fr from which the hull is built are copies of like elements' compounds, so a missing competing phase is likelier than usual.", "A partly filled 5f shell has several states in r²SCAN, and a calculation can end in one that is up to 0.1 eV per atom above the lowest, with another gap and another ranking of the magnetic orders.", "The moments on plutonium are the spins alone, without the orbital moment, which opposes the spin and is usually as large or larger. The real moments on plutonium, and their order, may be quite different, or they may vanish. With five 5f electrons plutonium's real moment is about 1 μB at most, and with six it is zero, so a larger spin here doesn't mean a larger real moment.", "r²SCAN puts the filled 5f levels of plutonium too high and the empty ones too low, so the real gap may be much wider than r²SCAN's."], "caution": "Some of these results are doubtful; see the notes after them.", "structure": {"cell": {"a": 4.229, "b": 15.982, "c": 10.754}, "sites": [["Fr", "4c", 0, 0.2538, 0.25], ["Au", "4c", 0, 0.5455, 0.25], ["Pu", "4a", 0, 0, 0], ["Se", "4c", 0, 0.9422, 0.25], ["Se", "8f", 0, 0.3824, 0.5391]], "relaxed_in": "r²SCAN+rVV10", "starting_structure": "a guess, made by putting other elements into another crystal's structure, with its cell estimated from like compounds, by learned potentials and a fit to DFT's volumes"}, "values": {"magnetic_order": "antiferromagnetic", "kind_of_order_is_decided_in_this_method": false, "net_moment_μB_per_formula_unit": 0.0, "site_moments_μB": {"Au": [0.09, -0.09], "Pu": [4.32, -4.32], "Se1": [0.13, -0.13], "Se2": [0.1, -0.1]}, "with_spin_orbit": {"sizes_of_spin_moments_μB": {"Pu": 4.1}}, "without_it_on_the_same_k_points": {"sizes_of_spin_moments_μB": {"Pu": 4.32}}, "list_of_orders": null}, "ground_state": {"method": "r²SCAN+rVV10", "program": "dft", "energy_above_hull_meV_per_atom": 0}, "notes_on_the_results": {"notes": ["The magnetic order is undecided, since the lowest states are too close to rank with confidence. One of them has a net moment of 4.0 μB per formula unit, and the values are for another. Spins are parallel out to 6.84 Å, and opposed in all of the Pu–Pu pairs at 8.27 Å and in none at 8.46 Å. The spins form alternating (010) layers, 8.0 Å apart. The pairs that Se bridges at over 140° are Pu–Se–Pu at 5.38 Å (142°), all parallel.", "This is the lowest state found from nine collinear starts. With the full k-points, and relaxed only where that promised a gain, this state lies 0.8 meV per Pu below parallel spins. Relaxing this order promised next to no gain, so its structure is the one to which the parallel start relaxed.", "The ground state's band edges weren't searched for again with spin–orbit coupling, so its gap with that may be too wide.", "A run with spin–orbit coupling can settle in several states, so it was started both afresh and from the saved density of a run without the coupling. The start from the density gives the values with the coupling, since it ended 13 meV per Pu atom below the fresh start, which had a gap of 0.20 eV. These starts can't rule out a still lower state. Each run that read the density was on the DFT code, and its time includes a repeat of the run that saved it."]}}